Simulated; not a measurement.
{"formula": "BaTe", "space_group": "Fm-3m", "property": "point defect", "of": {"defect": "interstitial Li"}, "method": {"name": "r²SCAN+rVV10 supercell at one k-point, searched from several starting structures in PBEsol, corrected for its size, and set against HSE06's band edges", "program": "VASP 6.6.1, with our DFT code for the band edges and the permittivity, and pydefect 0.10.1 for the correction", "known_error": "This sort of defect wasn't checked systematically, but donors' levels deeper than 0.1 eV were 0.4 eV from measured ones on average, and anion vacancies' 0.6 eV; formation energies were 0.5 eV off for Schottky and Frenkel pairs, nearly all in halides, and a like calculation of neutral oxygen vacancies was 0.8 eV off."}, "notes": ["Charges from +1 to −1 were calculated, in a supercell of 54 atoms whose images lie 14.9 Å apart. There, at one mean-value k-point, away from Γ, VASP relaxed four defect structures with PBEsol, and then, with r²SCAN+rVV10, the best at each charge that the defect held. A relaxation stops, often at its first step in the second functional, once it is predicted to gain under 4 meV more in the first or 8 meV in the second, and that gain is counted. One that runs out of steps may have up to 50 meV left. The size correction (after Kumagai and Oba) uses a static permittivity of 11.1.", "Only the nearest neighbours are listed, so longer bonds may be left out.", "The remaining notes are on the crystal's structure and ground state.", "The gap in r²SCAN+rVV10 is typically 20 to 30% too narrow, by our tests.", "With spin–orbit coupling a gap in r²SCAN+rVV10 is usually too narrow, so it needn't be nearer the real one than the gap without."], "structure": {"cell": {"a": 7.016}, "sites": [["Ba", "4a", 0, 0, 0], ["Te", "4b", 0.5, 0.5, 0.5]], "relaxed_in": "r²SCAN+rVV10", "starting_structure": "a measured one from the Crystallography Open Database"}, "values": {"host_band_gap_eV": 2.3, "stable_charges": [1, 0], "transition_levels": [{"charges": "+1/0", "above_valence_band_eV": 2.26, "below_conduction_band_eV": 0.04, "kind": "shallow donor"}], "formation_energy_with_fermi_level_at_valence_band_top_eV": {"+1": -1.73, "0": 0.54}, "formation_energy_with_fermi_level_in_mid_gap_eV": -0.58, "growth_for_these_energies": {"favours_the_defect": "most", "chemical_potentials_from_elements_at_0_K_eV": {"Li": 0.0}, "in_equilibrium_with": ["elemental Li"]}}, "ground_state": {"method": "r²SCAN+rVV10", "program": "our DFT code", "energy_above_hull_meV_per_atom": 0, "magnetic_order": "none"}, "notes_on_the_results": {"notes": ["Aligned by the mean electrostatic potential, HSE06's valence-band top lies 0.26 eV below r²SCAN+rVV10's, and its conduction-band bottom 0.21 eV above r²SCAN+rVV10's, whose gap is 1.84 eV with the supercell's settings. These values leave out spin–orbit coupling, which narrows the ground state's gap by 0.26 eV. Unless it is said below, a deep level stays put while those edges move, so its depth changes by that edge's shift.", "The level (+1/0) is shallow: no deeper state of its electron was found by a search that began in PBEsol, and a hydrogen-like model with a calculated band mass of 0.36 free-electron masses binds it by roughly 0.04 eV.", "At a charge of +1, it has 4 Te at 2.86 Å and 4 Ba at 3.27 Å.", "With the Fermi level less than 1.73 eV above the valence-band top its energy is below zero, so it would form until it had pushed the Fermi level back."]}, "run_times": {"this_property": ["Our DFT code, r²SCAN single point, 2 runs (2 atoms): 5 s (5×5×5 k-mesh) and 5 s (432 k-points) on 4 vCPUs (AMD EPYC).", "Our DFT code, r²SCAN single point with band energies, 4 runs (2 atoms): from 3 s (5×5×5 k-mesh, bands at 12 k-points) to 5 s (6×6×6 k-mesh, bands at 4 k-points) on 4 vCPUs, summing to 16 s.", "Our DFT code, HSE06 single point with band energies (2 atoms, 5×5×5 k-mesh, bands at 1 k-point): 9 s on 16 vCPUs (AMD EPYC).", "Our DFT code, r²SCAN DFPT Γ-point phonons, permittivity and Born charges with their ground state (2 atoms, 6×6×6 k-mesh, further k-points of its own for the field's response): 11 s on 4 vCPUs (Intel Xeon 6975P-C).", "pydefect, finite-size charge corrections, 4 runs: 2 to 5 s each on 4 vCPUs (Intel Xeon), summing to 13 s.", "Its runs, timed or not, include those on the perfect crystal, and any on an element, but not those behind its hull of competing phases."]}}